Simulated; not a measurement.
{"formula": "ZrS2", "space_group": "P-3m1", "property": "the electronic and static permittivities, Born charges and optical vibrations at Γ", "method": {"name": "the dielectric response, starting from the crystal as relaxed in r²SCAN+rVV10", "program": "our DFT code", "run_in": "r²SCAN+rVV10", "as_run": ["Our DFT code calculated the response to a field by perturbation theory in r²SCAN, and the vibrations at Γ from displacements in r²SCAN+rVV10, for the relaxed crystal."], "by_quantity": ["birefringence: r²SCAN, of the electrons alone, at long wavelengths; in size", "electronic permittivity: r²SCAN", "refractive index: r²SCAN, of the electrons alone, at long wavelengths"], "in_general": "Perturbation theory gives the electronic permittivity and, except in most magnets, the Born charges. Where it can't take the ground state's functional, another stands in. Harmonic vibrations give the ions' part. Against measurements, r²SCAN's electronic permittivity was typically 5% off (HSE06's 2%), at worst 31% high or 66% low, and the top frequency 3%. Across 120 crystals, r²SCAN's static permittivity was typically 4% off below 20, and 21% above. Our DFT code gives the electrons' response and force constants. A repeat uses VASP. Our own scripts take slopes where runs give only forces or Berry phases, impose symmetry and sum rules, find the modes, and apply Gonze and Lee's formulas."}, "notes": ["Our DFT code calculated the response to a field by perturbation theory in r²SCAN, and the vibrations at Γ from displacements in r²SCAN+rVV10, for the relaxed crystal."], "values": {"electronic_permittivity": "8.09 (in r²SCAN)", "static_permittivity": 30.0, "refractive_index": "2.845 (in r²SCAN)", "birefringence": "0.84 (in r²SCAN)", "lowest_optical_vibration_at_Γ_in_cm⁻¹": 163, "highest_vibration_at_Γ_without_the_longitudinal_shift_in_cm⁻¹": 328, "highest_vibration_at_Γ_with_the_longitudinal_shift_in_cm⁻¹": 350}, "structure": {"cell": {"a": 3.674, "c": 5.86}, "sites": [["Zr", "1a", 0, 0, 0], ["S", "2d", "1/3", "2/3", 0.2462]], "relaxed_in": "r²SCAN+rVV10", "starting_structure": "a calculated one from the Materials Project"}, "notes_on_the_results": {"notes": ["Electronic permittivity ε∞, with the ions held: 9.59 in the plane of a and b and 5.09 along c, with a mean of 8.09. Well below the gap and above the vibrations, the mean gives a refractive index of 2.845, and the birefringence is 0.840, with the lower index for a field along c.", "Born charges in e, as means over directions: Zr +5.16 (principal values +1.98, +6.75 and +6.75), S −2.58 (principal values −3.37, −3.37 and −0.99).", "Static permittivity, with the ions free and the cell held: 42.1 in the plane of a and b and 5.79 along c, with a mean of 30.0. Of the 21.9 that the ions add to the mean, 21.7 comes from the vibration at 163 cm⁻¹ (kinetic energy 59% S and 41% Zr). The polar vibrations' mean frequency, weighted by what each adds and taken over inverse squares, is 164 cm⁻¹.", "Optical vibrations at Γ, without the longitudinal shift, in cm⁻¹: 163* (×2), 255 (×2), 323, 328*. Those marked * are infrared-active. The lowest one's kinetic energy is 59% S and 41% Zr, and the highest one's 59% S and 41% Zr. With the field that a long polar wave brings, the highest frequency in any direction is 350 cm⁻¹."]}, "run_times": {"this_calculation": ["Our DFT code, r²SCAN+rVV10 finite-difference Γ-point phonons with their ground state (3 atoms, 288 k-points): 45 s on 4 vCPUs (AMD EPYC).", "Our DFT code, r²SCAN DFPT permittivity and Born charges with their ground state (3 atoms, 288 k-points, 288-point k-mesh for the field's response in a reduced basis): 66 s on 4 vCPUs (AMD EPYC).", "Together these used 7.4 vCPU-minutes."]}}